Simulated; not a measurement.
{"formula": "LaTaO4", "space_group": "Cmc2_1", "property": "band gap", "method": {"name": "HSE06, without phonons or spin–orbit coupling, but for the values that name the coupling", "program": "dft", "known_error": "In our tests on 35 oxides of early transition metals to which it gave over 4 eV, HSE06's gap was always wider than the measured one, mostly an edge of absorption, by 1.0 eV on average."}, "notes": ["HSE06's band edges were sought on its k-mesh, at points where the ground state's bands lie at or near their edges, and where its own levels pointed to a narrower gap. So a place that symmetry doesn't fix is usually taken from those bands, and is only rough.", "The change that spin–orbit coupling makes to the gap is from HSE06 made self-consistent with it.", "Coordinates of k are in the reciprocal axes of the conventional cell."], "structure": {"cell": {"a": 3.952, "b": 14.714, "c": 5.648}, "sites": [["La", "4a", 0, 0.1712, 0], ["Ta", "4a", 0, 0.4149, 0.047], ["O", "4a", 0, 0.0865, 0.5798], ["O", "4a", 0, 0.301, 0.2534], ["O", "4a", 0, 0.3368, 0.78], ["O", "4a", 0, 0.4693, 0.3898]], "relaxed_in": "r²SCAN", "starting_structure": "a measured one from the Crystallography Open Database"}, "values": {"band_gap_eV": 4.95, "gap_type": "indirect", "valence_top_at": "near k = (0.51, 0.4, 0.31)", "conduction_bottom_at": "Γ", "least_direct_gap_eV": 5.03, "least_direct_gap_at": "Γ", "band_gap_with_spin_orbit_eV": 4.89, "least_direct_gap_with_spin_orbit_eV": 4.97}, "ground_state": {"method": "r²SCAN", "program": "dft", "energy_above_hull_meV_per_atom": 0, "band_gap_eV": 3.88, "band_gap_with_spin_orbit_eV": 3.83, "magnetic_order": "none"}, "run_times": {"this_property": ["HSE06 single point with band energies, 2 runs (12 atoms, 36 k-points): 40 s (bands at 2 k-points) and 56 s (bands at 4 k-points) on 16 vCPUs (Intel Xeon).", "HSE06+SOC single point with band energies (12 atoms, 36 k-points, bands at 2 k-points): 4.5 min on 16 vCPUs (Intel Xeon).", "Together these used 98 vCPU-minutes."]}}